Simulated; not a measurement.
{"formula": "MgCrO4", "space_group": "C2/m", "property": "refractive index and optical absorption", "method": {"name": "r²SCAN by independent particles, moved to HSE06's gap, without excitons, local fields, phonons or spin–orbit coupling", "program": "dft", "known_error": "In our tests on 54 crystals with direct gaps over 1.2 eV, it missed the refractive index measured below the gap by 3% on average, while Abbe numbers were about a quarter too high, and absorption near the edge was often only half the measured."}, "notes": ["The chromate ion also absorbs light below this gap, by an excitation within the ion, so the gap is no edge of absorption. The onsets and the Abbe number are then too high, and the index too low.", "The onsets share the error of HSE06's gap. We have no test on chromates, and in our tests on 35 oxides of other early transition metals with wide gaps, HSE06 lay 1.0 eV above the measured edge of absorption on average.", "The remaining notes are on the crystal's structure and ground state.", "A real form can lie above another if it is made at high pressure or temperature. DFT can also misrank two forms, as r²SCAN puts rutile above anatase, and hcp Co above bcc.", "In a chromate or an alkali metal's vanadate, the gap in r²SCAN can be too wide, as four were by 15 to 23% in our tests."], "structure": {"cell": {"a": 9.92, "b": 9.125, "c": 6.743, "beta": 103.89}, "sites": [["Mg", "4g", 0, 0.1806, 0], ["Mg", "4i", 0.2043, 0, 0.3641], ["Cr", "4h", 0, 0.2551, 0.5], ["Cr", "4i", 0.2754, 0, 0.9108], ["O", "4i", 0.143, 0, 0.0373], ["O", "4i", 0.2135, 0, 0.6667], ["O", "8j", 0.0441, 0.1556, 0.3167], ["O", "8j", 0.133, 0.3533, 0.6038], ["O", "8j", 0.136, 0.3524, 0.0233]], "relaxed_in": "r²SCAN", "starting_structure": "a calculated one from the Materials Project"}, "values": {"refractive_index_at_long_wavelengths": 2.07, "electronic_permittivity": 4.28, "refractive_index_at_589_nm": 2.16, "refractive_index_at_589_nm_by_polarisation": {"at 33° from a": 2.11, "along b": 2.16, "at 47° from c": 2.2}, "birefringence_at_long_wavelengths": 0.071, "birefringence_at_589_nm": 0.084, "abbe_number": 16, "onset_of_direct_absorption_at_1_per_μm_eV": 3.91, "onset_above_band_gap_eV": 0.13, "onset_of_direct_absorption_at_10_per_μm_eV": 4.15, "direct_absorption_at_589_nm_per_μm": 0, "efficiency_of_an_ideal_solar_cell_0.5_μm_thick_by_direct_absorption_percent": 0.1}, "ground_state": {"method": "r²SCAN", "program": "dft", "energy_above_hull_meV_per_atom": 14, "magnetic_order": "none"}, "notes_on_the_results": {"notes": ["Every transition is moved up by 1.14 eV, which makes the least direct gap 3.78 eV, as in HSE06. That is also its band gap.", "The transition across r²SCAN's least direct gap, at Γ, is forbidden or nearly so: its Kane energy 2|p|²/m is under 0.01 eV. The first transition at that point whose mean Kane energy is 1 eV or more lies 0.89 eV higher.", "Some polarisation reaches 1 per μm at 3.83 eV, and at 4.04 eV all of them do, a spread of 0.21 eV. The first polarisation lies along b and the last at 9° from c, 90° apart.", "Up to 11 eV, the mean ε₂, smoothed, has peaks of 6.2 at 4.6 eV, 5.6 at 6.5 eV and 5.0 at 7.9 eV.", "The remaining notes are on the crystal's structure and ground state.", "The crystal lies 14 meV per atom above another structure of this formula, one from the Materials Project in space group Cmcm."]}, "run_times": {"this_property": ["HSE06 single point with band energies (24 atoms, 45 k-points, bands at 4 k-points): 65 s on 16 vCPUs (Intel Xeon).", "r²SCAN single point with independent-particle optics, 2 runs (24 atoms, 60 k-points): 30 s (1 k-point for the optics, 57 empty bands) and 7.0 min (87 empty bands) on 4 vCPUs (AMD EPYC).", "Together these used 47 vCPU-minutes."]}}